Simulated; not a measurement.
{"formula": "ZnS", "space_group": "P3m1", "property": "band gap", "method": {"name": "HSE06, without phonons or spin–orbit coupling, but for the values that name the coupling", "program": "dft", "known_error": "In our tests on 150 semiconductors to which it gave 1 to 4 eV, HSE06 missed the measured gap by 0.3 eV on average, and was up to about 1 eV too narrow in ionic ones."}, "values": {"band_gap_eV": 3.39, "gap_type": "direct", "valence_top_at": "Γ", "conduction_bottom_at": "Γ", "least_direct_gap_eV": 3.39, "band_gap_with_spin_orbit_eV": 3.37}, "measured": ["Measured on ZnS (sphalerite, F-43m): band gap 3.6 eV (at Γ).", "Measured on ZnS (zinc-blende, F-43m): band gap 3.67 eV (298 K, direct, optical absorption).", "Measured on ZnS (phase not stated): band gap 3.68 eV (bulk, approximate value).", "Measured on ZnS (sphalerite, F-43m): band gap 3.8 eV (p-type).", "Measured on ZnS (zincblende, F-43m): band gap 3.54 eV (300 K, direct).", "Measured on ZnS (β, F-43m): band gap 3.6 eV (0 K)."], "structure": {"cell": {"a": 3.81, "c": 56.044}, "sites": [["Zn", "1a", 0, 0, 0], ["Zn", "1a", 0, 0, 0.1112], ["Zn", "1a", 0, 0, 0.2778], ["Zn", "1a", 0, 0, 0.4444], ["Zn", "1a", 0, 0, 0.6666], ["Zn", "1a", 0, 0, 0.7778], ["Zn", "1b", "1/3", "2/3", 0.0556], ["Zn", "1b", "1/3", "2/3", 0.2222], ["Zn", "1b", "1/3", "2/3", 0.3888], ["Zn", "1b", "1/3", "2/3", 0.5555], ["Zn", "1b", "1/3", "2/3", 0.7222], ["Zn", "1b", "1/3", "2/3", 0.8889], ["Zn", "1c", "2/3", "1/3", 0.1667], ["Zn", "1c", "2/3", "1/3", 0.3333], ["Zn", "1c", "2/3", "1/3", 0.4999], ["Zn", "1c", "2/3", "1/3", 0.6111], ["Zn", "1c", "2/3", "1/3", 0.8333], ["Zn", "1c", "2/3", "1/3", 0.9445], ["S", "1a", 0, 0, 0.0416], ["S", "1a", 0, 0, 0.1528], ["S", "1a", 0, 0, 0.3194], ["S", "1a", 0, 0, 0.486], ["S", "1a", 0, 0, 0.7082], ["S", "1a", 0, 0, 0.8194], ["S", "1b", "1/3", "2/3", 0.0973], ["S", "1b", "1/3", "2/3", 0.2639], ["S", "1b", "1/3", "2/3", 0.4305], ["S", "1b", "1/3", "2/3", 0.5972], ["S", "1b", "1/3", "2/3", 0.7639], ["S", "1b", "1/3", "2/3", 0.9306], ["S", "1c", "2/3", "1/3", 0.2084], ["S", "1c", "2/3", "1/3", 0.3749], ["S", "1c", "2/3", "1/3", 0.5415], ["S", "1c", "2/3", "1/3", 0.6527], ["S", "1c", "2/3", "1/3", 0.8749], ["S", "1c", "2/3", "1/3", 0.9861]], "relaxed_in": "r²SCAN", "starting_structure": "a calculated one from the Materials Project"}, "ground_state": {"method": "r²SCAN", "program": "dft", "energy_above_hull_meV_per_atom": 0, "band_gap_eV": 2.72, "magnetic_order": "none"}, "notes_on_the_results": {"notes": ["The gap with spin–orbit coupling is HSE06's, less the 0.02 eV that the coupling takes from the gap in r²SCAN on this structure."]}, "run_times": {"this_property": ["HSE06 single point with band energies (36 atoms, 36 k-points, bands at 1 k-point): 53 s on 32 vCPUs (AMD EPYC).", "r²SCAN+SOC single point with band energies (36 atoms, 36 k-points, with a search for the band edges over many further k-points): 3.2 min on 16 vCPUs (AMD EPYC).", "Together these used 79 vCPU-minutes.", "Of these, the runs added for a study of the band edges with spin–orbit coupling (methods run: r²SCAN+SOC) used 51 vCPU-minutes.", "A calculation may also rest on runs that weren't added for it."]}}